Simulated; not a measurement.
{"formula": "Y3Pd2Ge3", "space_group": "Cmcm", "property": "electric field gradients and quadrupole couplings", "method": {"name": "r²SCAN", "program": "our DFT code", "known_error": "In our tests on 74 crystals, 83 quadrupole couplings of various elements lay typically 10% from the measured ones, and within 25% four times in five, though small ones can be far off."}, "notes": ["The gradients are for atoms at rest. Vzz is the tensor's principal value of largest size. A coupling is the size of eQVzz/h, for the isotope's tabulated quadrupole moment Q (Stone, IAEA, INDC(NDS)-0833, 2021). A site's number counts its element's sites in the structure's order.", "The gradient at Pd is what is left of large parts that cancel. In our repeats of gradients over 0.3 × 10²¹ V/m² that passed our other checks, our DFT code's and VASP's sizes differed by over a quarter at 3 of 36 sites of Pd and 12 of 55 of Pt."], "caution": "Some of these results are doubtful; see the notes after them.", "values": {"sites": {"Y1": {"Vzz_1e21_V_per_m2": -4.23, "asymmetry": 0.22}, "Y2": {"Vzz_1e21_V_per_m2": 1.59, "asymmetry": 0.31}, "Pd": {"Vzz_1e21_V_per_m2": 7.44, "asymmetry": 0.05, "isotope": "105Pd", "quadrupole_coupling_size_MHz": 119, "highest_NQR_line_MHz": 35.6}, "Ge1": {"Vzz_1e21_V_per_m2": 3.11, "asymmetry": 0.57, "Vzz_axis": "along c", "isotope": "73Ge", "quadrupole_coupling_size_MHz": 14.8, "highest_NQR_line_MHz": 2.39}, "Ge2": {"Vzz_1e21_V_per_m2": 9.78, "asymmetry": 0.31, "Vzz_axis": "along b", "isotope": "73Ge", "quadrupole_coupling_size_MHz": 46.4, "highest_NQR_line_MHz": 7.67}}}, "structure": {"cell": {"a": 4.316, "b": 10.518, "c": 14.404}, "sites": [["Y", "4c", 0, 0.1342, 0.25], ["Y", "8f", 0, 0.4078, 0.1083], ["Pd", "8f", 0, 0.3007, 0.6009], ["Ge", "4c", 0, 0.8428, 0.25], ["Ge", "8f", 0, 0.1099, 0.0388]], "relaxed_in": "r²SCAN", "starting_structure": "a calculated one from the Alexandria database"}, "ground_state": {"method": "r²SCAN", "program": "our DFT code", "energy_above_hull_meV_per_atom": 5, "magnetic_order": "none"}, "notes_on_the_results": {"notes": ["By Löwdin's projections, Ge1's p orbital along the axis of Vzz holds 1.07 electrons, and the two across it 1.15 each on average; Ge2's p orbital along the axis of Vzz holds 0.90 electrons, and the two across it 1.11 each on average. These counts move charge from anions to cations, so they compare only between sites with like neighbours, and to about 0.03 electron. In our tests such counts followed large changes of a gradient, but not always those of about 10%.", "At Y1, Y2 and Pd, a coarser mesh of k-points may change the gradient by up to a quarter, or by 0.04 × 10²¹ V/m² where it is small."]}, "run_times": {"this_property": ["Our DFT code, r²SCAN single point with electric field gradients, 2 runs (16 atoms): 20 s (288 k-points) and 53 s (648 k-points) on 16 vCPUs (Intel Xeon).", "Our DFT code, r²SCAN single point (16 atoms, 288 k-points): 13 s on 16 vCPUs (AMD EPYC).", "Together these used 23 vCPU-minutes."]}}